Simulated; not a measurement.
{"material": "amorphous Ga₀.₆Si₀.₄O₁.₇ on 4H-SiC", "family": "amorphous insulators on GaN and silicon carbide", "design": {"channel": "4H-SiC", "host": "Ga", "guest": "Si", "share": 0.4, "nitrogen": 0}, "what": "one periodic stack of amorphous Ga₀.₆Si₀.₄O₁.₇ and 4H-SiC(0001), with two interfaces", "formula": "Ga24C120H24O80Si136", "method": "Quenched from the melt with the learned potential PET-MAD, and partly relaxed in r²SCAN with the channel's inner planes held. The barriers use this stack's line-up, HSE06 edges for the channel, and dielectric-dependent PBE0 edges for the vibrating glass. The channel is two mirrored halves, whose backs are capped with hydrogen and face each other across a gap.", "check_against_measurements": {"summary": "Barriers for holes were compared with 18 photoemission values from three groups, mostly of simple oxides on GaN. A change of insulator within one group's values was 0.63 eV off, against 1.03 eV for predicting no change, but among the metal oxides alone it was hardly better than predicting no change. Barriers for electrons failed the same check (1.6 eV off, no better than no change), and oxynitrides, the interface's own dipole and the other properties are unchecked.", "properties": {"barrier for holes": {"bar": "missed, with an error in a change of 0.63 eV, where 0.5 was allowed and predicting no change gives 1.03", "least_change_taken_as_resolved": "0.65 eV"}}, "failed": {"barrier for electrons": "an error in a change of 1.63 eV, against a bar of 0.50 and 1.60 for predicting no change"}}, "known_limit": "Against 12 measured cases on GaN and SiC, ten of this method's conduction edges were within about 0.8 eV, as often high as low. MgO's was about 3 eV too low, and that of an oxide of Al and Ti 1.5 eV too high. So a change in the barrier for electrons between insulators was no better than predicting none.", "caveats": ["By our own rule, a cell is partly crystallised if its cations' strongest Bragg peak is over half a perfect crystal's. Glassy ones have 0.15 to 0.4 of it, and some lie between.", "The hybrid's gaps of these glasses can miss those of real films by about 2 eV either way. Silica's is 9.9 eV against a measured 8.9 (Afanas'ev and Stesmans, 2000), and MgO's barriers on GaN are 2.3 eV for holes and 0.1 for electrons, against a measured 1.2 and 2.8 (Supardan and colleagues, 2019)."], "quench_ps": 13.8, "partly_crystallised": false, "strongest_bragg_peak_of_the_cations": 0.304, "barriers_ev": {"electrons": -0.427, "holes": 3.676}, "r2scan_gap_at_one_k_point_ev": 1.825, "largest_force_left_ev_angstrom": 0.091, "structure_from_learned_potential": {"lattice_angstrom": [[9.228, 5.328, 0.0], [-9.228, 5.328, 0.0], [0.0, 0.0, 45.396]], "sites_fractional": [["Si", 0.9983, 0.5033, 0.6031], ["Si", 0.1643, 0.839, 0.6059], ["Si", 0.9978, 0.0063, 0.6016], ["Si", 0.1642, 0.3335, 0.6028], ["Si", 0.3302, 0.6657, 0.6038], ["Si", 0.333, 0.1679, 0.6033], ["Si", 0.4989, 0.495, 0.6041], ["Si", 0.6657, 0.8378, 0.6045], ["Si", 0.5008, 0.0036, 0.6047], ["Si", 0.666, 0.3379, 0.604], ["Si", 0.829, 0.6696, 0.6037], ["Si", 0.8331, 0.1716, 0.602], ["C", 0.1659, 0.6717, 0.5907], ["C", 0.3323, 0.9998, 0.5906], ["C", 0.1665, 0.1685, 0.5889], ["C", 0.3326, 0.4995, 0.5904], ["C", 0.499, 0.8349, 0.5909], ["C", 0.4999, 0.3322, 0.5887], ["C", 0.6635, 0.6695, 0.5908], ["C", 0.8291, 0.0016, 0.5887], ["C", 0.6662, 0.171, 0.5902], ["C", 0.831, 0.5042, 0.5898], ["C", 0.9972, 0.8362, 0.5907], ["C", 0.0002, 0.3374, 0.5887], ["Si", 0.1668, 0.6681, 0.5488], ["Si", 0.333, 0.9995, 0.5488], ["Si", 0.1669, 0.1671, 0.5478], ["Si", 0.3331, 0.4996, 0.5485], ["Si", 0.4999, 0.8336, 0.5487], ["Si", 0.5001, 0.3329, 0.548], ["Si", 0.6661, 0.6673, 0.5486], ["Si", 0.8321, 0.9998, 0.5477], ["Si", 0.6662, 0.1677, 0.5484], ["Si", 0.8325, 0.5006, 0.5483], ["Si", 0.9997, 0.8335, 0.5485], ["Si", 0.0002, 0.3342, 0.5478], ["C", 0.1667, 0.5, 0.5345], ["C", 0.3333, 0.8333, 0.5345], ["C", 0.1667, 1.0, 0.5345], ["C", 0.3333, 0.3333, 0.5345], ["C", 0.5, 0.6667, 0.5345], ["C", 0.5, 0.1667, 0.5345], ["C", 0.6667, 0.5, 0.5345], ["C", 0.8333, 0.8333, 0.5345], ["C", 0.6667, 1.0, 0.5345], ["C", 0.8333, 0.3333, 0.5345], ["C", 0.0, 0.6667, 0.5345], ["C", 0.0, 0.1667, 0.5345], ["Si", 0.1667, 0.5, 0.4927], ["Si", 0.3333, 0.8333, 0.4927], ["Si", 0.1667, 1.0, 0.4927], ["Si", 0.3333, 0.3333, 0.4927], ["Si", 0.5, 0.6667, 0.4927], ["Si", 0.5, 0.1667, 0.4927], ["Si", 0.6667, 0.5, 0.4927], ["Si", 0.8333, 0.8333, 0.4927], ["Si", 0.6667, 1.0, 0.4927], ["Si", 0.8333, 0.3333, 0.4927], ["Si", 0.0, 0.6667, 0.4927], ["Si", 0.0, 0.1667, 0.4927], ["C", 0.1667, 0.6667, 0.4789], ["C", 0.3333, 0.0, 0.4789], ["C", 0.1667, 0.1667, 0.4789], ["C", 0.3333, 0.5, 0.4789], ["C", 0.5, 0.8333, 0.4789], ["C", 0.5, 0.3333, 0.4789], ["C", 0.6667, 0.6667, 0.4789], ["C", 0.8333, 0.0, 0.4789], ["C", 0.6667, 0.1667, 0.4789], ["C", 0.8333, 0.5, 0.4789], ["C", 0.0, 0.8333, 0.4789], ["C", 0.0, 0.3333, 0.4789], ["Si", 0.1667, 0.6667, 0.4373], ["Si", 0.3333, 0.0, 0.4373], ["Si", 0.1667, 0.1667, 0.4373], ["Si", 0.3333, 0.5, 0.4373], ["Si", 0.5, 0.8333, 0.4373], ["Si", 0.5, 0.3333, 0.4373], ["Si", 0.6667, 0.6667, 0.4373], ["Si", 0.8333, 0.0, 0.4373], ["Si", 0.6667, 0.1667, 0.4373], ["Si", 0.8333, 0.5, 0.4373], ["Si", 0.0, 0.8333, 0.4373], ["Si", 0.0, 0.3333, 0.4373], ["C", 1.0, 0.5, 0.4235], ["C", 0.1667, 0.8333, 0.4235], ["C", 0.0, 0.0, 0.4235], ["C", 0.1667, 0.3333, 0.4235], ["C", 0.3333, 0.6667, 0.4235], ["C", 0.3333, 0.1667, 0.4235], ["C", 0.5, 0.5, 0.4235], ["C", 0.6667, 0.8333, 0.4235], ["C", 0.5, 1.0, 0.4235], ["C", 0.6667, 0.3333, 0.4235], ["C", 0.8333, 0.6667, 0.4235], ["C", 0.8333, 0.1667, 0.4235], ["Si", 1.0, 0.5, 0.3818], ["Si", 0.1667, 0.8333, 0.3818], ["Si", 0.0, 0.0, 0.3818], ["Si", 0.1667, 0.3333, 0.3818], ["Si", 0.3333, 0.6667, 0.3818], ["Si", 0.3333, 0.1667, 0.3818], ["Si", 0.5, 0.5, 0.3818], ["Si", 0.6667, 0.8333, 0.3818], ["Si", 0.5, 1.0, 0.3818], ["Si", 0.6667, 0.3333, 0.3818], ["Si", 0.8333, 0.6667, 0.3818], ["Si", 0.8333, 0.1667, 0.3818], ["C", 0.1667, 0.6667, 0.3679], ["C", 0.3333, 0.0, 0.3679], ["C", 0.1667, 0.1667, 0.3679], ["C", 0.3333, 0.5, 0.3679], ["C", 0.5, 0.8333, 0.3679], ["C", 0.5, 0.3333, 0.3679], ["C", 0.6667, 0.6667, 0.3679], ["C", 0.8333, 0.0, 0.3679], ["C", 0.6667, 0.1667, 0.3679], ["C", 0.8333, 0.5, 0.3679], ["C", 0.0, 0.8333, 0.3679], ["C", 0.0, 0.3333, 0.3679], ["H", 0.1667, 0.6667, 0.3444], ["H", 0.3333, 0.0, 0.3444], ["H", 0.1667, 0.1667, 0.3444], ["H", 0.3333, 0.5, 0.3444], ["H", 0.5, 0.8333, 0.3444], ["H", 0.5, 0.3333, 0.3444], ["H", 0.6667, 0.6667, 0.3444], ["H", 0.8333, 0.0, 0.3444], ["H", 0.6667, 0.1667, 0.3444], ["H", 0.8333, 0.5, 0.3444], ["H", 0.0, 0.8333, 0.3444], ["H", 0.0, 0.3333, 0.3444], ["Si", 0.9966, 0.4981, 0.0008], ["Si", 0.1716, 0.8354, 0.9999], ["Si", 0.0061, 0.0032, 0.9983], ["Si", 0.1644, 0.335, 0.9984], ["Si", 0.3355, 0.6717, 0.9991], ["Si", 0.3309, 0.168, 0.0024], ["Si", 0.5028, 0.5028, 0.0], ["Si", 0.6694, 0.8336, 0.9999], ["Si", 0.5016, 0.0045, 0.9998], ["Si", 0.6686, 0.336, 0.9994], ["Si", 0.833, 0.6676, 0.0003], ["Si", 0.8354, 0.1662, 0.9988], ["C", 0.1674, 0.667, 0.0136], ["C", 0.334, 0.0014, 0.0149], ["C", 0.1659, 0.1699, 0.0143], ["C", 0.3339, 0.5025, 0.012], ["C", 0.5027, 0.8366, 0.013], ["C", 0.501, 0.3352, 0.0139], ["C", 0.6677, 0.6679, 0.015], ["C", 0.8366, 0.9999, 0.0129], ["C", 0.6697, 0.1693, 0.0133], ["C", 0.8322, 0.5017, 0.0141], ["C", 0.0031, 0.8345, 0.0125], ["C", 0.9997, 0.3331, 0.014], ["Si", 0.167, 0.6668, 0.0553], ["Si", 0.3333, 0.9999, 0.0558], ["Si", 0.1659, 0.1673, 0.0554], ["Si", 0.3331, 0.5004, 0.0547], ["Si", 0.5006, 0.8339, 0.055], ["Si", 0.5006, 0.334, 0.0555], ["Si", 0.6668, 0.6669, 0.0558], ["Si", 0.8342, 0.0, 0.0548], ["Si", 0.6675, 0.1672, 0.055], ["Si", 0.8327, 0.5, 0.0555], ["Si", 0.0006, 0.8338, 0.0549], ["Si", 0.9998, 0.3328, 0.0552], ["C", 0.1667, 0.5, 0.0692], ["C", 0.3333, 0.8333, 0.0692], ["C", 0.1667, 1.0, 0.0692], ["C", 0.3333, 0.3333, 0.0692], ["C", 0.5, 0.6667, 0.0692], ["C", 0.5, 0.1667, 0.0692], ["C", 0.6667, 0.5, 0.0692], ["C", 0.8333, 0.8333, 0.0692], ["C", 0.6667, 1.0, 0.0692], ["C", 0.8333, 0.3333, 0.0692], ["C", 0.0, 0.6667, 0.0692], ["C", 0.0, 0.1667, 0.0692], ["Si", 0.1667, 0.5, 0.1109], ["Si", 0.3333, 0.8333, 0.1109], ["Si", 0.1667, 1.0, 0.1109], ["Si", 0.3333, 0.3333, 0.1109], ["Si", 0.5, 0.6667, 0.1109], ["Si", 0.5, 0.1667, 0.1109], ["Si", 0.6667, 0.5, 0.1109], ["Si", 0.8333, 0.8333, 0.1109], ["Si", 0.6667, 1.0, 0.1109], ["Si", 0.8333, 0.3333, 0.1109], ["Si", 0.0, 0.6667, 0.1109], ["Si", 0.0, 0.1667, 0.1109], ["C", 0.1667, 0.6667, 0.1248], ["C", 0.3333, 0.0, 0.1248], ["C", 0.1667, 0.1667, 0.1248], ["C", 0.3333, 0.5, 0.1248], ["C", 0.5, 0.8333, 0.1248], ["C", 0.5, 0.3333, 0.1248], ["C", 0.6667, 0.6667, 0.1248], ["C", 0.8333, 0.0, 0.1248], ["C", 0.6667, 0.1667, 0.1248], ["C", 0.8333, 0.5, 0.1248], ["C", 0.0, 0.8333, 0.1248], ["C", 0.0, 0.3333, 0.1248], ["Si", 0.1667, 0.6667, 0.1664], ["Si", 0.3333, 0.0, 0.1664], ["Si", 0.1667, 0.1667, 0.1664], ["Si", 0.3333, 0.5, 0.1664], ["Si", 0.5, 0.8333, 0.1664], ["Si", 0.5, 0.3333, 0.1664], ["Si", 0.6667, 0.6667, 0.1664], ["Si", 0.8333, 0.0, 0.1664], ["Si", 0.6667, 0.1667, 0.1664], ["Si", 0.8333, 0.5, 0.1664], ["Si", 0.0, 0.8333, 0.1664], ["Si", 0.0, 0.3333, 0.1664], ["C", 1.0, 0.5, 0.1801], ["C", 0.1667, 0.8333, 0.1801], ["C", 0.0, 0.0, 0.1801], ["C", 0.1667, 0.3333, 0.1801], ["C", 0.3333, 0.6667, 0.1801], ["C", 0.3333, 0.1667, 0.1801], ["C", 0.5, 0.5, 0.1801], ["C", 0.6667, 0.8333, 0.1801], ["C", 0.5, 1.0, 0.1801], ["C", 0.6667, 0.3333, 0.1801], ["C", 0.8333, 0.6667, 0.1801], ["C", 0.8333, 0.1667, 0.1801], ["Si", 1.0, 0.5, 0.2219], ["Si", 0.1667, 0.8333, 0.2219], ["Si", 0.0, 0.0, 0.2219], ["Si", 0.1667, 0.3333, 0.2219], ["Si", 0.3333, 0.6667, 0.2219], ["Si", 0.3333, 0.1667, 0.2219], ["Si", 0.5, 0.5, 0.2219], ["Si", 0.6667, 0.8333, 0.2219], ["Si", 0.5, 1.0, 0.2219], ["Si", 0.6667, 0.3333, 0.2219], ["Si", 0.8333, 0.6667, 0.2219], ["Si", 0.8333, 0.1667, 0.2219], ["C", 0.1667, 0.6667, 0.2358], ["C", 0.3333, 0.0, 0.2358], ["C", 0.1667, 0.1667, 0.2358], ["C", 0.3333, 0.5, 0.2358], ["C", 0.5, 0.8333, 0.2358], ["C", 0.5, 0.3333, 0.2358], ["C", 0.6667, 0.6667, 0.2358], ["C", 0.8333, 0.0, 0.2358], ["C", 0.6667, 0.1667, 0.2358], ["C", 0.8333, 0.5, 0.2358], ["C", 0.0, 0.8333, 0.2358], ["C", 0.0, 0.3333, 0.2358], ["H", 0.1667, 0.6667, 0.2593], ["H", 0.3333, 0.0, 0.2593], ["H", 0.1667, 0.1667, 0.2593], ["H", 0.3333, 0.5, 0.2593], ["H", 0.5, 0.8333, 0.2593], ["H", 0.5, 0.3333, 0.2593], ["H", 0.6667, 0.6667, 0.2593], ["H", 0.8333, 0.0, 0.2593], ["H", 0.6667, 0.1667, 0.2593], ["H", 0.8333, 0.5, 0.2593], ["H", 0.0, 0.8333, 0.2593], ["H", 0.0, 0.3333, 0.2593], ["O", 0.0047, 0.1705, 0.8128], ["Si", 0.3098, 0.1234, 0.7134], ["Si", 0.4378, 0.0074, 0.8227], ["Si", 0.1577, 0.1765, 0.8189], ["Ga", 0.8083, 0.8214, 0.6651], ["O", 0.5171, 0.0142, 0.6401], ["O", 0.6856, 0.789, 0.7012], ["O", 0.863, 0.8784, 0.8659], ["O", 0.8524, 0.4151, 0.6924], ["O", 0.8964, 0.0171, 0.7479], ["O", 0.1396, 0.311, 0.6388], ["Ga", 0.8481, 0.5175, 0.6592], ["O", 0.8058, 0.1761, 0.8619], ["O", 0.5873, 0.4808, 0.7687], ["Si", 0.5443, 0.6028, 0.7663], ["Ga", 0.1237, 0.766, 0.8914], ["Ga", 0.6936, 0.4679, 0.7378], ["O", 0.6864, 0.0469, 0.701], ["O", 0.4417, 0.6013, 0.7932], ["Si", 0.2785, 0.4728, 0.8028], ["O", 0.1538, 0.0972, 0.8486], ["O", 0.6701, 0.8106, 0.9638], ["O", 0.456, 0.2381, 0.6963], ["O", 0.1119, 0.924, 0.9046], ["O", 0.4165, 0.7955, 0.6883], ["Ga", 0.57, 0.9374, 0.6692], ["O", 0.024, 0.6827, 0.6844], ["O", 0.3374, 0.6946, 0.9628], ["O", 0.6607, 0.3343, 0.9633], ["O", 0.6023, 0.9886, 0.7584], ["O", 0.3246, 0.6574, 0.6392], ["Si", 0.893, 0.7807, 0.8407], ["O", 0.9544, 0.2914, 0.7326], ["Ga", 0.5804, 0.8696, 0.7912], ["O", 0.1557, 0.3322, 0.9625], ["O", 0.5838, 0.1394, 0.809], ["O", 0.6714, 0.6635, 0.9159], ["O", 0.2299, 0.5525, 0.8269], ["O", 0.977, 0.8924, 0.6834], ["O", 0.7066, 0.353, 0.8814], ["Ga", 0.5036, 0.1782, 0.9479], ["O", 0.5249, 0.5236, 0.964], ["Si", 0.1029, 0.8549, 0.676], ["Ga", 0.3739, 0.7084, 0.8498], ["Ga", 0.1873, 0.0721, 0.9363], ["O", 0.6484, 0.5254, 0.7022], ["O", 0.0352, 0.614, 0.7931], ["O", 0.8381, 0.1573, 0.9631], ["O", 0.0272, 0.0149, 0.9625], ["Si", 0.993, 0.1739, 0.6521], ["O", 0.3037, 0.9765, 0.8017], ["O", 0.5094, 0.4761, 0.6387], ["Si", 0.2729, 0.7741, 0.9425], ["Si", 0.0153, 0.6775, 0.762], ["O", 0.2381, 0.9674, 0.696], ["O", 0.4146, 0.0269, 0.856], ["O", 0.1466, 0.084, 0.7879], ["Ga", 0.7052, 0.9265, 0.732], ["O", 0.4908, 0.0119, 0.9643], ["O", 0.8499, 0.173, 0.638], ["O", 0.6593, 0.7812, 0.7667], ["O", 0.4436, 0.8529, 0.8183], ["Ga", 0.0475, 0.0256, 0.8818], ["Si", 0.8214, 0.5109, 0.869], ["Ga", 0.0484, 0.5442, 0.7028], ["Si", 0.2313, 0.0038, 0.7734], ["O", 0.1758, 0.4153, 0.7748], ["O", 0.1537, 0.8561, 0.6415], ["O", 0.2055, 0.19, 0.7186], ["O", 0.6751, 0.8501, 0.6424], ["O", 0.9797, 0.4872, 0.9659], ["O", 0.885, 0.8221, 0.8075], ["O", 0.0813, 0.1526, 0.9121], ["Ga", 0.0836, 0.6305, 0.8319], ["O", 0.9641, 0.1572, 0.686], ["O", 0.8601, 0.6285, 0.749], ["O", 0.1869, 0.5181, 0.6888], ["O", 0.1118, 0.8513, 0.7595], ["O", 0.2196, 0.7196, 0.8626], ["O", 0.6297, 0.1169, 0.9084], ["Ga", 0.0093, 0.4102, 0.7668], ["O", 0.8476, 0.2895, 0.7897], ["O", 0.6847, 0.2876, 0.7397], ["O", 0.1908, 0.8398, 0.9633], ["O", 0.3364, 0.1712, 0.6386], ["Ga", 0.0325, 0.1707, 0.7234], ["O", 0.3472, 0.0941, 0.7478], ["Si", 0.56, 0.6123, 0.7043], ["O", 0.3837, 0.1493, 0.9157], ["Ga", 0.9565, 0.5004, 0.9281], ["O", 0.2932, 0.3404, 0.8171], ["O", 0.813, 0.6651, 0.964], ["O", 0.9861, 0.5025, 0.6383], ["Ga", 0.9956, 0.215, 0.9401], ["O", 0.0726, 0.5819, 0.7426], ["Ga", 0.4843, 0.3157, 0.6595], ["Si", 0.6692, 0.6665, 0.951], ["O", 0.9156, 0.4802, 0.8457], ["O", 0.4704, 0.5887, 0.7345], ["O", 0.671, 0.3535, 0.6412], ["Ga", 0.9026, 0.9841, 0.7889], ["O", 0.9117, 0.3218, 0.9117], ["O", 0.9164, 0.6013, 0.898], ["O", 0.4437, 0.5697, 0.679], ["O", 0.3313, 0.1673, 0.9664], ["Ga", 0.4445, 0.0432, 0.8948], ["Ga", 0.6769, 0.7239, 0.8801], ["Ga", 0.7852, 0.2407, 0.7103], ["O", 0.8219, 0.6696, 0.6412], ["Ga", 0.6615, 0.1776, 0.7723], ["O", 0.986, 0.0262, 0.6375], ["Ga", 0.8357, 0.1815, 0.8234], ["Si", 0.7649, 0.2386, 0.8903], ["O", 0.0379, 0.7775, 0.8483], ["Si", 0.3361, 0.6342, 0.6743], ["O", 0.7577, 0.6159, 0.8543], ["O", 0.7504, 0.9903, 0.809], ["O", 0.1425, 0.649, 0.9216], ["O", 0.5345, 0.7125, 0.8591], ["O", 0.3518, 0.8685, 0.9134]]}, "structure_after_r2scan": {"lattice_angstrom": [[9.228, 5.328, 0.0], [-9.228, 5.328, 0.0], [0.0, 0.0, 45.396]], "sites_fractional": [["Si", 0.9986, 0.5007, 0.6034], ["Si", 0.1649, 0.8362, 0.6056], ["Si", 0.9976, 0.0028, 0.6013], ["Si", 0.164, 0.3308, 0.6027], ["Si", 0.3313, 0.6632, 0.604], ["Si", 0.3323, 0.1653, 0.6034], ["Si", 0.4993, 0.4927, 0.604], ["Si", 0.6659, 0.8352, 0.6041], ["Si", 0.5004, 0.0006, 0.6049], ["Si", 0.6658, 0.3348, 0.6038], ["Si", 0.8296, 0.6667, 0.6036], ["Si", 0.8332, 0.169, 0.6021], ["C", 0.1666, 0.669, 0.591], ["C", 0.3324, 0.9979, 0.5907], ["C", 0.1662, 0.1659, 0.5889], ["C", 0.3328, 0.4974, 0.5905], ["C", 0.4989, 0.8326, 0.591], ["C", 0.4996, 0.3298, 0.5888], ["C", 0.6641, 0.6673, 0.5908], ["C", 0.8295, 0.9997, 0.5887], ["C", 0.666, 0.1681, 0.5905], ["C", 0.8314, 0.5017, 0.5899], ["C", 0.9975, 0.8336, 0.5907], ["C", 1.0, 0.3353, 0.5889], ["Si", 0.1669, 0.6676, 0.5488], ["Si", 0.3332, 0.9992, 0.5488], ["Si", 0.1669, 0.1667, 0.5478], ["Si", 0.3331, 0.4991, 0.5485], ["Si", 0.4999, 0.8332, 0.5487], ["Si", 0.5, 0.3323, 0.548], ["Si", 0.6661, 0.6669, 0.5486], ["Si", 0.8321, 0.9995, 0.5476], ["Si", 0.6662, 0.1671, 0.5484], ["Si", 0.8325, 0.5002, 0.5483], ["Si", 0.9997, 0.8331, 0.5484], ["Si", 0.0001, 0.3339, 0.5479], ["C", 0.1667, 0.5, 0.5345], ["C", 0.3333, 0.8333, 0.5345], ["C", 0.1667, 1.0, 0.5345], ["C", 0.3333, 0.3333, 0.5345], ["C", 0.5, 0.6667, 0.5345], ["C", 0.5, 0.1667, 0.5345], ["C", 0.6667, 0.5, 0.5345], ["C", 0.8333, 0.8333, 0.5345], ["C", 0.6667, 1.0, 0.5345], ["C", 0.8333, 0.3333, 0.5345], ["C", 0.0, 0.6667, 0.5345], ["C", 0.0, 0.1667, 0.5345], ["Si", 0.1667, 0.5, 0.4927], ["Si", 0.3333, 0.8333, 0.4927], ["Si", 0.1667, 1.0, 0.4927], ["Si", 0.3333, 0.3333, 0.4927], ["Si", 0.5, 0.6667, 0.4927], ["Si", 0.5, 0.1667, 0.4927], ["Si", 0.6667, 0.5, 0.4927], ["Si", 0.8333, 0.8333, 0.4927], ["Si", 0.6667, 1.0, 0.4927], ["Si", 0.8333, 0.3333, 0.4927], ["Si", 0.0, 0.6667, 0.4927], ["Si", 0.0, 0.1667, 0.4927], ["C", 0.1667, 0.6667, 0.4789], ["C", 0.3333, 0.0, 0.4789], ["C", 0.1667, 0.1667, 0.4789], ["C", 0.3333, 0.5, 0.4789], ["C", 0.5, 0.8333, 0.4789], ["C", 0.5, 0.3333, 0.4789], ["C", 0.6667, 0.6667, 0.4789], ["C", 0.8333, 0.0, 0.4789], ["C", 0.6667, 0.1667, 0.4789], ["C", 0.8333, 0.5, 0.4789], ["C", 0.0, 0.8333, 0.4789], ["C", 0.0, 0.3333, 0.4789], ["Si", 0.1667, 0.6667, 0.4373], ["Si", 0.3333, 0.0, 0.4373], ["Si", 0.1667, 0.1667, 0.4373], ["Si", 0.3333, 0.5, 0.4373], ["Si", 0.5, 0.8333, 0.4373], ["Si", 0.5, 0.3333, 0.4373], ["Si", 0.6667, 0.6667, 0.4373], ["Si", 0.8333, 0.0, 0.4373], ["Si", 0.6667, 0.1667, 0.4373], ["Si", 0.8333, 0.5, 0.4373], ["Si", 0.0, 0.8333, 0.4373], ["Si", 0.0, 0.3333, 0.4373], ["C", 1.0, 0.5, 0.4235], ["C", 0.1667, 0.8333, 0.4235], ["C", 0.0, 0.0, 0.4235], ["C", 0.1667, 0.3333, 0.4235], ["C", 0.3333, 0.6667, 0.4235], ["C", 0.3333, 0.1667, 0.4235], ["C", 0.5, 0.5, 0.4235], ["C", 0.6667, 0.8333, 0.4235], ["C", 0.5, 1.0, 0.4235], ["C", 0.6667, 0.3333, 0.4235], ["C", 0.8333, 0.6667, 0.4235], ["C", 0.8333, 0.1667, 0.4235], ["Si", 1.0, 0.5, 0.3818], ["Si", 0.1667, 0.8333, 0.3818], ["Si", 0.0, 0.0, 0.3818], ["Si", 0.1667, 0.3333, 0.3818], ["Si", 0.3333, 0.6667, 0.3818], ["Si", 0.3333, 0.1667, 0.3818], ["Si", 0.5, 0.5, 0.3818], ["Si", 0.6667, 0.8333, 0.3818], ["Si", 0.5, 1.0, 0.3818], ["Si", 0.6667, 0.3333, 0.3818], ["Si", 0.8333, 0.6667, 0.3818], ["Si", 0.8333, 0.1667, 0.3818], ["C", 0.1667, 0.6667, 0.3679], ["C", 0.3333, 0.0, 0.3679], ["C", 0.1667, 0.1667, 0.3679], ["C", 0.3333, 0.5, 0.3679], ["C", 0.5, 0.8333, 0.3679], ["C", 0.5, 0.3333, 0.3679], ["C", 0.6667, 0.6667, 0.3679], ["C", 0.8333, 0.0, 0.3679], ["C", 0.6667, 0.1667, 0.3679], ["C", 0.8333, 0.5, 0.3679], ["C", 0.0, 0.8333, 0.3679], ["C", 0.0, 0.3333, 0.3679], ["H", 0.1667, 0.6667, 0.3444], ["H", 0.3333, 0.0, 0.3444], ["H", 0.1667, 0.1667, 0.3444], ["H", 0.3333, 0.5, 0.3444], ["H", 0.5, 0.8333, 0.3444], ["H", 0.5, 0.3333, 0.3444], ["H", 0.6667, 0.6667, 0.3444], ["H", 0.8333, 0.0, 0.3444], ["H", 0.6667, 0.1667, 0.3444], ["H", 0.8333, 0.5, 0.3444], ["H", 0.0, 0.8333, 0.3444], ["H", 0.0, 0.3333, 0.3444], ["Si", 0.9959, 0.4961, 0.0007], ["Si", 0.1719, 0.8327, 0.9999], ["Si", 0.0054, 0.9998, 0.9998], ["Si", 0.1662, 0.3337, 0.9991], ["Si", 0.3346, 0.6688, 0.9998], ["Si", 0.3311, 0.1654, 0.0021], ["Si", 0.5028, 0.5013, 0.0002], ["Si", 0.6689, 0.8313, 0.0001], ["Si", 0.5022, 0.0019, 0.0001], ["Si", 0.6681, 0.3334, 0.9993], ["Si", 0.8325, 0.665, 0.0006], ["Si", 0.8366, 0.1649, 0.9988], ["C", 0.1666, 0.6649, 0.0136], ["C", 0.334, 0.9992, 0.0146], ["C", 0.1666, 0.1674, 0.0144], ["C", 0.3345, 0.501, 0.0124], ["C", 0.5025, 0.8343, 0.0131], ["C", 0.5004, 0.3331, 0.0136], ["C", 0.6677, 0.6663, 0.0152], ["C", 0.8362, 0.9979, 0.013], ["C", 0.6704, 0.1674, 0.0132], ["C", 0.8316, 0.4994, 0.0141], ["C", 0.0034, 0.8319, 0.0125], ["C", 0.0003, 0.3322, 0.014], ["Si", 0.1666, 0.6664, 0.0553], ["Si", 0.3332, 0.9995, 0.0557], ["Si", 0.1662, 0.1669, 0.0556], ["Si", 0.3333, 0.5001, 0.0549], ["Si", 0.5007, 0.8336, 0.0551], ["Si", 0.5003, 0.3335, 0.0553], ["Si", 0.6667, 0.6665, 0.0559], ["Si", 0.8339, 0.9996, 0.055], ["Si", 0.6678, 0.167, 0.055], ["Si", 0.8323, 0.4994, 0.0555], ["Si", 0.0007, 0.8331, 0.0551], ["Si", 0.9998, 0.3328, 0.0552], ["C", 0.1667, 0.5, 0.0692], ["C", 0.3333, 0.8333, 0.0692], ["C", 0.1667, 1.0, 0.0692], ["C", 0.3333, 0.3333, 0.0692], ["C", 0.5, 0.6667, 0.0692], ["C", 0.5, 0.1667, 0.0692], ["C", 0.6667, 0.5, 0.0692], ["C", 0.8333, 0.8333, 0.0692], ["C", 0.6667, 1.0, 0.0692], ["C", 0.8333, 0.3333, 0.0692], ["C", 0.0, 0.6667, 0.0692], ["C", 0.0, 0.1667, 0.0692], ["Si", 0.1667, 0.5, 0.1109], ["Si", 0.3333, 0.8333, 0.1109], ["Si", 0.1667, 1.0, 0.1109], ["Si", 0.3333, 0.3333, 0.1109], ["Si", 0.5, 0.6667, 0.1109], ["Si", 0.5, 0.1667, 0.1109], ["Si", 0.6667, 0.5, 0.1109], ["Si", 0.8333, 0.8333, 0.1109], ["Si", 0.6667, 1.0, 0.1109], ["Si", 0.8333, 0.3333, 0.1109], ["Si", 0.0, 0.6667, 0.1109], ["Si", 0.0, 0.1667, 0.1109], ["C", 0.1667, 0.6667, 0.1248], ["C", 0.3333, 0.0, 0.1248], ["C", 0.1667, 0.1667, 0.1248], ["C", 0.3333, 0.5, 0.1248], ["C", 0.5, 0.8333, 0.1248], ["C", 0.5, 0.3333, 0.1248], ["C", 0.6667, 0.6667, 0.1248], ["C", 0.8333, 0.0, 0.1248], ["C", 0.6667, 0.1667, 0.1248], ["C", 0.8333, 0.5, 0.1248], ["C", 0.0, 0.8333, 0.1248], ["C", 0.0, 0.3333, 0.1248], ["Si", 0.1667, 0.6667, 0.1664], ["Si", 0.3333, 0.0, 0.1664], ["Si", 0.1667, 0.1667, 0.1664], ["Si", 0.3333, 0.5, 0.1664], ["Si", 0.5, 0.8333, 0.1664], ["Si", 0.5, 0.3333, 0.1664], ["Si", 0.6667, 0.6667, 0.1664], ["Si", 0.8333, 0.0, 0.1664], ["Si", 0.6667, 0.1667, 0.1664], ["Si", 0.8333, 0.5, 0.1664], ["Si", 0.0, 0.8333, 0.1664], ["Si", 0.0, 0.3333, 0.1664], ["C", 1.0, 0.5, 0.1801], ["C", 0.1667, 0.8333, 0.1801], ["C", 0.0, 0.0, 0.1801], ["C", 0.1667, 0.3333, 0.1801], ["C", 0.3333, 0.6667, 0.1801], ["C", 0.3333, 0.1667, 0.1801], ["C", 0.5, 0.5, 0.1801], ["C", 0.6667, 0.8333, 0.1801], ["C", 0.5, 1.0, 0.1801], ["C", 0.6667, 0.3333, 0.1801], ["C", 0.8333, 0.6667, 0.1801], ["C", 0.8333, 0.1667, 0.1801], ["Si", 1.0, 0.5, 0.2219], ["Si", 0.1667, 0.8333, 0.2219], ["Si", 0.0, 0.0, 0.2219], ["Si", 0.1667, 0.3333, 0.2219], ["Si", 0.3333, 0.6667, 0.2219], ["Si", 0.3333, 0.1667, 0.2219], ["Si", 0.5, 0.5, 0.2219], ["Si", 0.6667, 0.8333, 0.2219], ["Si", 0.5, 1.0, 0.2219], ["Si", 0.6667, 0.3333, 0.2219], ["Si", 0.8333, 0.6667, 0.2219], ["Si", 0.8333, 0.1667, 0.2219], ["C", 0.1667, 0.6667, 0.2358], ["C", 0.3333, 0.0, 0.2358], ["C", 0.1667, 0.1667, 0.2358], ["C", 0.3333, 0.5, 0.2358], ["C", 0.5, 0.8333, 0.2358], ["C", 0.5, 0.3333, 0.2358], ["C", 0.6667, 0.6667, 0.2358], ["C", 0.8333, 0.0, 0.2358], ["C", 0.6667, 0.1667, 0.2358], ["C", 0.8333, 0.5, 0.2358], ["C", 0.0, 0.8333, 0.2358], ["C", 0.0, 0.3333, 0.2358], ["H", 0.1667, 0.6667, 0.2593], ["H", 0.3333, 0.0, 0.2593], ["H", 0.1667, 0.1667, 0.2593], ["H", 0.3333, 0.5, 0.2593], ["H", 0.5, 0.8333, 0.2593], ["H", 0.5, 0.3333, 0.2593], ["H", 0.6667, 0.6667, 0.2593], ["H", 0.8333, 0.0, 0.2593], ["H", 0.6667, 0.1667, 0.2593], ["H", 0.8333, 0.5, 0.2593], ["H", 0.0, 0.8333, 0.2593], ["H", 0.0, 0.3333, 0.2593], ["O", 0.0075, 0.1475, 0.8119], ["Si", 0.3158, 0.1132, 0.7131], ["Si", 0.4449, 0.9876, 0.8222], ["Si", 0.161, 0.1544, 0.8182], ["Ga", 0.8173, 0.821, 0.6636], ["O", 0.5145, 0.0075, 0.6406], ["O", 0.6927, 0.7771, 0.7007], ["O", 0.8702, 0.8596, 0.8653], ["O", 0.8569, 0.4051, 0.6922], ["O", 0.899, 0.9996, 0.7472], ["O", 0.1395, 0.3054, 0.6387], ["Ga", 0.8447, 0.5088, 0.6593], ["O", 0.804, 0.1525, 0.8607], ["O", 0.5937, 0.4599, 0.7677], ["Si", 0.5526, 0.5836, 0.7658], ["Ga", 0.1196, 0.7414, 0.89], ["Ga", 0.7005, 0.4506, 0.7365], ["O", 0.6908, 0.0344, 0.7003], ["O", 0.4479, 0.5782, 0.7927], ["Si", 0.2842, 0.4516, 0.8021], ["O", 0.1569, 0.0768, 0.8482], ["O", 0.6712, 0.809, 0.9639], ["O", 0.459, 0.2332, 0.696], ["O", 0.1135, 0.9014, 0.9041], ["O", 0.4269, 0.7867, 0.6889], ["Ga", 0.5737, 0.9284, 0.668], ["O", 0.0249, 0.6767, 0.685], ["O", 0.3329, 0.6862, 0.9635], ["O", 0.6595, 0.329, 0.963], ["O", 0.6067, 0.9684, 0.7579], ["O", 0.3315, 0.6541, 0.6395], ["Si", 0.8997, 0.7624, 0.8398], ["O", 0.9577, 0.2738, 0.7325], ["Ga", 0.5844, 0.8485, 0.7906], ["O", 0.1597, 0.3259, 0.9634], ["O", 0.5927, 0.1178, 0.8085], ["O", 0.6757, 0.6612, 0.916], ["O", 0.2354, 0.5314, 0.8262], ["O", 0.9821, 0.8883, 0.6838], ["O", 0.7012, 0.3315, 0.8779], ["Ga", 0.5052, 0.1708, 0.9479], ["O", 0.5255, 0.5228, 0.9641], ["Si", 0.106, 0.8483, 0.6758], ["Ga", 0.3779, 0.6865, 0.8494], ["Ga", 0.1931, 0.0456, 0.9361], ["O", 0.6592, 0.5154, 0.7011], ["O", 0.0458, 0.5942, 0.7921], ["O", 0.8466, 0.1557, 0.963], ["O", 0.0267, 0.0116, 0.9631], ["Si", 0.9933, 0.1684, 0.6516], ["O", 0.3143, 0.9597, 0.8006], ["O", 0.512, 0.4726, 0.6386], ["Si", 0.2697, 0.7624, 0.9424], ["Si", 0.023, 0.659, 0.7613], ["O", 0.2438, 0.9581, 0.6957], ["O", 0.4176, 0.0046, 0.8555], ["O", 0.1532, 0.0629, 0.7874], ["Ga", 0.7085, 0.9117, 0.7308], ["O", 0.4934, 0.0074, 0.9644], ["O", 0.85, 0.1684, 0.6383], ["O", 0.6659, 0.7619, 0.7666], ["O", 0.4492, 0.8322, 0.818], ["Ga", 0.0531, 0.0077, 0.8817], ["Si", 0.8229, 0.4898, 0.8671], ["Ga", 0.053, 0.5369, 0.7011], ["Si", 0.2398, 0.986, 0.7725], ["O", 0.1806, 0.396, 0.7742], ["O", 0.154, 0.8485, 0.6415], ["O", 0.2091, 0.1754, 0.72], ["O", 0.677, 0.8463, 0.6424], ["O", 0.9783, 0.4904, 0.9658], ["O", 0.8927, 0.8048, 0.8067], ["O", 0.0878, 0.1297, 0.9127], ["Ga", 0.0902, 0.6088, 0.8312], ["O", 0.9683, 0.1504, 0.6858], ["O", 0.8655, 0.6087, 0.7495], ["O", 0.1938, 0.5114, 0.6886], ["O", 0.1212, 0.8325, 0.7589], ["O", 0.2226, 0.6949, 0.8625], ["O", 0.6334, 0.1023, 0.9074], ["Ga", 0.0158, 0.3942, 0.766], ["O", 0.8539, 0.2692, 0.7887], ["O", 0.6912, 0.2704, 0.7389], ["O", 0.1914, 0.8372, 0.9624], ["O", 0.3343, 0.1679, 0.6388], ["Ga", 0.0352, 0.1539, 0.7228], ["O", 0.3548, 0.0795, 0.747], ["Si", 0.5688, 0.6007, 0.7035], ["O", 0.3847, 0.1292, 0.9153], ["Ga", 0.9579, 0.4783, 0.9276], ["O", 0.2958, 0.3184, 0.8166], ["O", 0.8134, 0.6645, 0.9644], ["O", 0.9857, 0.4986, 0.6387], ["Ga", 0.007, 0.1714, 0.9455], ["O", 0.0776, 0.5641, 0.7413], ["Ga", 0.4852, 0.3107, 0.6589], ["Si", 0.6702, 0.6647, 0.9511], ["O", 0.919, 0.4609, 0.844], ["O", 0.48, 0.5719, 0.734], ["O", 0.6709, 0.3481, 0.6413], ["Ga", 0.9048, 0.9633, 0.7878], ["O", 0.9097, 0.3124, 0.9084], ["O", 0.9149, 0.5798, 0.8963], ["O", 0.447, 0.5578, 0.6795], ["O", 0.3304, 0.1595, 0.9657], ["Ga", 0.4482, 0.0241, 0.8945], ["Ga", 0.6833, 0.7058, 0.879], ["Ga", 0.7949, 0.2285, 0.709], ["O", 0.8242, 0.666, 0.6413], ["Ga", 0.668, 0.1592, 0.7713], ["O", 0.9831, 0.0183, 0.6376], ["Ga", 0.8375, 0.1598, 0.8225], ["Si", 0.7653, 0.2225, 0.8884], ["O", 0.0442, 0.7581, 0.8474], ["Si", 0.3437, 0.6268, 0.6742], ["O", 0.7625, 0.5986, 0.8528], ["O", 0.7539, 0.9681, 0.8085], ["O", 0.1408, 0.6358, 0.9216], ["O", 0.5367, 0.6866, 0.8583], ["O", 0.3563, 0.8525, 0.9136]]}, "definitions": "The barrier for holes is the channel's valence edge less the insulator's, and that for electrons is the insulator's conduction edge less the channel's. By our own rule, the glass's valence edge passes over one filled level for every 20 anions, which in oxides usually puts it 0.2 to 0.7 eV under the highest, and with nitrogen can put it further. Its conduction edge passes over up to as many empty levels that are spread over fewer than ten atoms.", "run_times": ["r²SCAN and HSE06 on the channel's crystal (8 atoms): 8 s on 16 vCPUs (Intel Xeon).", "melt, quench and vibrations of the glass with PET-MAD, 6 runs (116 atoms): 2,761 to 3,453 s each on 4 vCPUs (AMD EPYC).", "r²SCAN relaxation of the glass in the DFT code, 6 runs (116 atoms): 217 to 787 s each on 16 vCPUs (AMD EPYC, Intel Xeon).", "levels of the glass in the DFT code, once with HSE06 and twice with dielectric-dependent PBE0, 6 runs (116 atoms): 516 to 884 s each on 16 vCPUs (AMD EPYC, Intel Xeon).", "melt and quench of the insulator on the channel with PET-MAD, 10 runs (288 atoms): 755 to 1,846 s each on 16 vCPUs (AMD EPYC, Intel Xeon).", "r²SCAN relaxation of the stack in the DFT code, 10 runs (384 atoms): 167 to 517 s each on 16 vCPUs (AMD EPYC, Intel Xeon)."]}